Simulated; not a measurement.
{"formula": "K2GeF6", "space_group": "P-3m1", "property": "lattice thermal conductivity", "of": {"temperature_K": 300}, "method": {"name": "the phonons' Boltzmann equation with three-phonon, four-phonon and isotope scattering, and wave-like tunnelling between branches, on forces from r²SCAN", "program": "The DFT code, phono3py 4.13 and FourPhonon 1.3, with our own scripts for the force constants", "known_error": "In our test of r²SCAN near 300 K on 7 crystals with such strongly damped phonons, it was typically a factor of 1.4 from the measured value, and mostly too low."}, "notes": ["The conductivity is a mean over directions, for the perfect lattice as it is at 0 K, whether or not that survives to this temperature.", "The force constants were fitted to the forces in 100 randomly displaced supercells, with Born charges found by perturbation theory with r²SCAN.", "The strongest bonds set the cubic forces' share, which says little of a loosely held atom.", "The carriers' medians are weighted by the heat that each mode carries, and that of the free path needn't be the product of the other two. These medians follow whichever modes still carry the heat, so more scattering can raise them.", "Branches are counted from the lowest at each wavevector.", "The phonons' mesh has 1,053 wavevectors, and a listed mode's share of the heat is that of all its equivalent wavevectors together. The modes nearest Γ also stand for the longer waves that the mesh misses, so their shares, and those of the lowest frequencies, depend on the mesh. The four-phonon rates are sampled at random, so the lifetime and share of a mode that is scattered mostly that way can be far off.", "Tunnelling between branches is in the conductivity, and is left out of the shares of the heat and of the medians.", "The grains' walls are taken to scatter every phonon. The values by axis within one grain have the bulk crystal's tunnelling.", "Wavevectors q are in the reciprocal axes of the conventional cell.", "The remaining notes are on the crystal's structure and ground state.", "The gap of a halide in r²SCAN is typically 25 to 35% too narrow, by our tests."], "caution": "Some of these results are doubtful; see the notes after them.", "structure": {"cell": {"a": 5.61, "c": 4.614}, "sites": [["K", "2d", "1/3", "2/3", 0.2991], ["Ge", "1a", 0, 0, 0], ["F", "6i", 0.1539, 0.8461, 0.7805]], "relaxed_in": "r²SCAN", "starting_structure": "a measured one from the Crystallography Open Database"}, "values": {"conductivity_W_per_m_K": 1.2, "conductivity_by_axis_W_per_m_K": {"a": 1.2, "b": 1.2, "c": 1.1}, "isotopically_pure_conductivity_W_per_m_K": 1.2, "conductivity_in_100_nm_grains_W_per_m_K": 1.1, "conductivity_by_axis_within_one_100_nm_grain_W_per_m_K": {"a": 1.1, "b": 1.1, "c": 1.1}, "frequency_below_which_heat_is_carried_in_100_nm_grains_cm-1": {"50%": 63, "90%": 345}, "percent_of_heat_by_the_lowest_three_branches_in_100_nm_grains": 73, "lattice_thermal_diffusivity_mm2_per_s": 0.48, "isochoric_heat_capacity_MJ_per_m3_K": 2.49, "heat_carriers": {"median_free_path_nm": 4.6, "median_speed_km_per_s": 2.1, "median_lifetime_ps": 2.2, "percent_of_heat_capacity_that_carries_half_the_heat": 2.1}, "frequency_below_which_heat_is_carried_cm-1": {"50%": 60, "90%": 338}, "percent_of_heat_by_frequency_cm-1": {"0 to 50": 37, "50 to 100": 40, "100 to 150": 6, "150 to 200": 2, "200 to 250": 2, "250 to 300": 0, "300 to 350": 5, "350 to 400": 4, "over 400": 5}, "percent_of_heat_by_branch": {"1": 20, "2": 29, "3": 25, "4": 1, "5": 1, "6": 1, "7 to 27": 22}, "modes_that_carry_the_most_heat": [{"branch": 3, "at": "q = (1/9, 0, 0)", "equivalent_wavevectors": 6, "frequency_cm-1": 34, "speed_km_per_s": 4.3, "lifetime_ps": 7.5, "percent_of_heat": 5.4}, {"branch": 2, "at": "q = (1/9, 0, 0)", "equivalent_wavevectors": 6, "frequency_cm-1": 19, "speed_km_per_s": 2.5, "lifetime_ps": 11, "percent_of_heat": 2.8}, {"branch": 3, "at": "q = (1/9, 0, 1/13)", "equivalent_wavevectors": 6, "frequency_cm-1": 35, "speed_km_per_s": 3.7, "lifetime_ps": 4.8, "percent_of_heat": 2.1}, {"branch": 3, "at": "q = (1/9, 1/9, 1/13)", "equivalent_wavevectors": 12, "frequency_cm-1": 58, "speed_km_per_s": 3.7, "lifetime_ps": 3.0, "percent_of_heat": 2.0}, {"branch": 3, "at": "q = (0, 1/9, 1/13)", "equivalent_wavevectors": 6, "frequency_cm-1": 39, "speed_km_per_s": 4.0, "lifetime_ps": 3.7, "percent_of_heat": 1.9}, {"branch": 2, "at": "q = (0, 1/9, 1/13)", "equivalent_wavevectors": 6, "frequency_cm-1": 21, "speed_km_per_s": 2.5, "lifetime_ps": 8.6, "percent_of_heat": 1.6}, {"branch": 3, "at": "q = (1/9, 1/9, 0)", "equivalent_wavevectors": 6, "frequency_cm-1": 56, "speed_km_per_s": 3.9, "lifetime_ps": 3.9, "percent_of_heat": 1.6}, {"branch": 3, "at": "q = (0, 0, 1/13)", "equivalent_wavevectors": 2, "frequency_cm-1": 22, "speed_km_per_s": 3.9, "lifetime_ps": 9.9, "percent_of_heat": 1.4}], "heat_capacity_weighted_anharmonic_linewidth_percent_of_frequency": 5.7, "that_linewidth_without_four_phonon_scattering_percent": 3.0, "cubic_forces_at_classical_thermal_displacements_percent_of_harmonic": 17, "four_phonon_percent_of_heat_carrying_phonons_scattering": 25, "tunnelling_percent_of_conductivity": 18}, "ground_state": {"method": "r²SCAN", "program": "dft", "energy_above_hull_meV_per_atom": 0, "magnetic_order": "none"}, "notes_on_the_results": {"notes": ["The conductivity would be 38% higher without four-phonon scattering, and unchanged in the relaxation-time approximation.", "Our own correction for the longest sound waves, which phono3py's mesh samples poorly, gives 8% of the conductivity.", "Tunnelling isn't calculated again for the mean values without four-phonon scattering, with one isotope of each element and in grains, but is held at 0.22 W/(m K).", "By the fitted force constants, the lowest optical mode at Γ is 86 cm⁻¹, with 96% of its kinetic energy on F; and the lowest mode of the waves that double the cell, at M, is 42 cm⁻¹, moving the atoms mostly along c, with 59% of its kinetic energy on F and 37% on Ge.", "At 300 K its phonons are strongly damped. Heat then also shifts their frequencies, which is left out, and can change the value by a third or more.", "A separate calculation of its harmonic spectrum, by frozen waves, found no imaginary mode at its own wavevectors."]}, "run_times": {"this_property": ["Drawing of randomly displaced supercells: 1 s on 4 vCPUs (AMD EPYC).", "r²SCAN single point, 90 runs: from 9 s (27 atoms, 12 k-points) to 24 s (45 atoms, 2×2×2 k-mesh) on 4 vCPUs (AMD EPYC), summing to 24 min.", "r²SCAN single point, 14 runs (45 atoms, 12 k-points): 8 to 12 s each on 16 vCPUs (AMD EPYC), summing to 2.5 min.", "r²SCAN DFPT permittivity and Born charges with their ground state (9 atoms, 80 k-points, further k-points of its own for the field's response): 13 s on 4 vCPUs (AMD EPYC).", "phono3py and FourPhonon, phonon Boltzmann transport with three-phonon scattering and randomly sampled four-phonon processes, after a fit of force constants to given forces (9 atoms, 1,053 three-phonon q-points): 3.3 min on 16 vCPUs (AMD EPYC).", "Together these used 3.2 vCPU-hours."]}}